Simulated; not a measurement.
{"material": "amorphous La₀.₇Ta₀.₃O₁.₈ on Ge", "family": "amorphous insulators on silicon, germanium and other cubic channels", "design": {"channel": "Ge", "host": "La", "guest": "Ta", "share": 0.3, "nitrogen": 0}, "what": "one periodic stack of amorphous La₀.₇Ta₀.₃O₁.₈ and Ge(001), with two interfaces", "formula": "La28Ta12Ge88O88", "method": "A stack is periodic, with two abrupt interfaces on Ge(001), and has no native oxide, interlayer, hydrogen or fixed charge. The insulator has just enough extra anions to take the electrons of the faces' cut bonds. The insulator was melted and quenched between the faces by the learned potential PET-MAD, with every mass set to 25 u, under restraints that keep the channel whole, its back bonds free of anions, the anions apart and the film unpolarised. Then r²SCAN relaxed it for up to about eight steps at one k-point, with the channel's inner planes held, and lined up the two sides by the potentials at their atoms. The insulator's edges are medians over 6 cells of the glass alone, which PET-MAD quenched and r²SCAN relaxed. They are from PBE0 with 1/ε∞ of exact exchange, in one snapshot of PET-MAD's zero-point and 300 K vibrations. The channel's edges are HSE06's at r²SCAN's lattice, with the valence edge raised as spin–orbit coupling raises r²SCAN's. The code is our DFT code, but for the channel's lattice and spin–orbit shift and the glass's ε∞, which are VASP's.", "check_against_measurements": {"summary": "This method failed its check, against internal photoemission from one group on 12 channels and photoemission from seven groups on silicon. Between channels, a change in the insulator's conduction edge over the channel's valence edge was 0.68 eV off (root mean square), where 0.5 was allowed and predicting no change gives 0.70. A change of insulator was 0.69 eV off for electrons, against 0.64, and 0.87 for holes, against 0.92. Without silica, both were about twice as far off as predicting no change. Against internal photoemission, the conduction edges of insulators other than silica lay 0.5 eV too low on silicon, on average, and 0.5 eV too high on germanium. Barriers for holes were 0.7 eV too high on average, and Al₂O₃'s and HfO₂'s on silicon 0.9 to 2.3 eV too high. Nine of the alloy channels weren't compared, SiGe among them. The channel's gap, which the barrier for electrons subtracts, is unchecked, as are the density, the permittivity and the bonds.", "properties": {}}, "caveats": ["The potential feels no long-range field, and it sets where the ions near the interface end up, and so the interface's dipole. Melting eight pairs again in r²SCAN moved their mean barriers by up to 0.7 eV, and the standard errors leave that out.", "A stack has a gap if r²SCAN gives it over 0.3 eV at its one k-point. The others are averaged in, and the mean is unsound if they are the majority.", "By our own rule, a cell is partly crystallised if its cations' strongest Bragg peak is over half a perfect crystal's. Glassy ones have 0.15 to 0.4 of it, and some lie between.", "The hybrid's gaps of these glasses can miss those of real films by about 2 eV either way. Silica's is 9.9 eV against a measured 8.9 (Afanas'ev and Stesmans, 2000)."], "against_photoemission": "This very pair wasn't compared. In the check's Hf₂La₂O₇ on Ge, the insulator's conduction edge over the channel's valence edge is 0.71 eV above one group's measured value, and the barrier for holes is 0.65 eV below what follows from that group's gap of the insulator. This design may miss by another amount.", "this_stack": {"electron_barrier_ev": 2.9, "hole_barrier_ev": 2.152, "r2scan_gap_at_one_k_point_ev": 0.201}, "mean_of_all_stacks": {"electron_barrier_ev": 2.734, "hole_barrier_ev": 2.319, "percent_with_a_gap": 80.0}, "partly_crystallised": false, "strongest_bragg_peak_of_the_cations": 0.26, "mean_atom_of_the_channel_faces": {"bonds_to_insulator_anions": 1.938, "bonds_to_insulator_cations": 0.0, "bonds_along_the_face": 0.125, "share_with_under_four_bonds": 0.0}, "largest_force_left_ev_angstrom": 0.355, "quench_ps": 14.1, "structure_from_learned_potential": {"lattice_angstrom": [[11.361, 0.0, 0.0], [0.0, 11.361, 0.0], [0.0, 0.0, 32.33]], "sites_fractional": [["Ge", 0.0151, 0.0277, 0.4346], ["Ge", 0.2377, 0.2301, 0.44], ["Ge", 0.0192, 0.5232, 0.4364], ["Ge", 0.2223, 0.7585, 0.4422], ["Ge", 0.5333, 0.023, 0.4465], ["Ge", 0.7382, 0.2587, 0.4325], ["Ge", 0.5509, 0.5499, 0.4347], ["Ge", 0.7158, 0.7003, 0.4388], ["Ge", 0.1315, 0.3756, 0.3965], ["Ge", 0.3813, 0.1193, 0.3988], ["Ge", 0.121, 0.8832, 0.3922], ["Ge", 0.3759, 0.6399, 0.4013], ["Ge", 0.6185, 0.3887, 0.3905], ["Ge", 0.8784, 0.1397, 0.3924], ["Ge", 0.6328, 0.8737, 0.401], ["Ge", 0.8737, 0.6265, 0.3934], ["Ge", 0.0062, 0.2586, 0.3504], ["Ge", 0.2557, 0.0015, 0.3517], ["Ge", 0.9987, 0.7525, 0.3507], ["Ge", 0.2574, 0.5057, 0.3544], ["Ge", 0.4968, 0.2487, 0.3521], ["Ge", 0.7529, 0.0007, 0.3535], ["Ge", 0.5013, 0.7574, 0.354], ["Ge", 0.7546, 0.5011, 0.3489], ["Ge", 0.125, 0.125, 0.3075], ["Ge", 0.375, 0.375, 0.3075], ["Ge", 0.125, 0.625, 0.3075], ["Ge", 0.375, 0.875, 0.3075], ["Ge", 0.625, 0.125, 0.3075], ["Ge", 0.875, 0.375, 0.3075], ["Ge", 0.625, 0.625, 0.3075], ["Ge", 0.875, 0.875, 0.3075], ["Ge", 0.0, 0.0, 0.2635], ["Ge", 0.25, 0.25, 0.2635], ["Ge", 0.0, 0.5, 0.2635], ["Ge", 0.25, 0.75, 0.2635], ["Ge", 0.5, 0.0, 0.2635], ["Ge", 0.75, 0.25, 0.2635], ["Ge", 0.5, 0.5, 0.2635], ["Ge", 0.75, 0.75, 0.2635], ["Ge", 0.125, 0.375, 0.2196], ["Ge", 0.375, 0.125, 0.2196], ["Ge", 0.125, 0.875, 0.2196], ["Ge", 0.375, 0.625, 0.2196], ["Ge", 0.625, 0.375, 0.2196], ["Ge", 0.875, 0.125, 0.2196], ["Ge", 0.625, 0.875, 0.2196], ["Ge", 0.875, 0.625, 0.2196], ["Ge", 0.0, 0.25, 0.1757], ["Ge", 0.25, 0.0, 0.1757], ["Ge", 0.0, 0.75, 0.1757], ["Ge", 0.25, 0.5, 0.1757], ["Ge", 0.5, 0.25, 0.1757], ["Ge", 0.75, 0.0, 0.1757], ["Ge", 0.5, 0.75, 0.1757], ["Ge", 0.75, 0.5, 0.1757], ["Ge", 0.125, 0.125, 0.1318], ["Ge", 0.375, 0.375, 0.1318], ["Ge", 0.125, 0.625, 0.1318], ["Ge", 0.375, 0.875, 0.1318], ["Ge", 0.625, 0.125, 0.1318], ["Ge", 0.875, 0.375, 0.1318], ["Ge", 0.625, 0.625, 0.1318], ["Ge", 0.875, 0.875, 0.1318], ["Ge", 0.997, 0.0028, 0.089], ["Ge", 0.257, 0.2461, 0.0853], ["Ge", 0.0047, 0.4979, 0.0854], ["Ge", 0.2489, 0.752, 0.0861], ["Ge", 0.5058, 0.9963, 0.084], ["Ge", 0.7514, 0.2493, 0.0858], ["Ge", 0.4929, 0.5058, 0.0877], ["Ge", 0.7565, 0.7452, 0.0874], ["Ge", 0.1481, 0.388, 0.0419], ["Ge", 0.3814, 0.1179, 0.0368], ["Ge", 0.1224, 0.8852, 0.0448], ["Ge", 0.3698, 0.6267, 0.04], ["Ge", 0.6209, 0.3813, 0.0457], ["Ge", 0.8853, 0.1261, 0.0418], ["Ge", 0.6417, 0.8697, 0.0416], ["Ge", 0.8841, 0.631, 0.04], ["Ge", 0.0327, 0.2445, 0.0024], ["Ge", 0.218, 0.0209, 0.9949], ["Ge", 0.9997, 0.7744, 0.9954], ["Ge", 0.2876, 0.4853, 0.9828], ["Ge", 0.5, 0.2659, 0.9961], ["Ge", 0.789, 0.9758, 0.997], ["Ge", 0.5182, 0.7398, 0.9983], ["Ge", 0.7281, 0.5224, 0.002], ["La", 0.5536, 0.4833, 0.9212], ["La", 0.6216, 0.3369, 0.6168], ["O", 0.615, 0.7091, 0.6849], ["O", 0.7194, 0.0916, 0.5981], ["O", 0.4706, 0.8181, 0.9534], ["O", 0.6471, 0.136, 0.4498], ["O", 0.8049, 0.6122, 0.74], ["O", 0.0408, 0.7386, 0.7676], ["O", 0.6552, 0.1172, 0.8694], ["O", 0.385, 0.3801, 0.5991], ["La", 0.5096, 0.9482, 0.7672], ["La", 0.9755, 0.4997, 0.9342], ["O", 0.2204, 0.9757, 0.798], ["Ta", 0.302, 0.4809, 0.8339], ["O", 0.5263, 0.0014, 0.4999], ["O", 0.5824, 0.2998, 0.6952], ["Ta", 0.2946, 0.411, 0.7362], ["O", 0.9517, 0.6205, 0.672], ["O", 0.925, 0.5592, 0.5665], ["O", 0.342, 0.294, 0.6975], ["O", 0.4092, 0.3864, 0.8741], ["La", 0.8523, 0.8175, 0.777], ["O", 0.7971, 0.5916, 0.8389], ["O", 0.4553, 0.1487, 0.6373], ["O", 0.7133, 0.9949, 0.7931], ["O", 0.9313, 0.4193, 0.7944], ["O", 0.631, 0.7572, 0.7903], ["Ta", 0.8038, 0.4224, 0.8324], ["O", 0.374, 0.0741, 0.7264], ["O", 0.909, 0.8911, 0.9705], ["O", 0.1286, 0.6318, 0.4516], ["La", 0.1882, 0.9833, 0.7268], ["O", 0.5911, 0.0473, 0.7047], ["O", 0.6162, 0.4936, 0.5722], ["O", 0.8358, 0.6645, 0.9301], ["O", 0.2681, 0.0797, 0.5728], ["O", 0.6135, 0.6194, 0.9799], ["La", 0.2061, 0.7584, 0.807], ["O", 0.1495, 0.3433, 0.7554], ["O", 0.2314, 0.5502, 0.785], ["O", 0.3106, 0.2872, 0.482], ["Ta", 0.9848, 0.2022, 0.6954], ["O", 0.1496, 0.6332, 0.606], ["O", 0.7084, 0.0408, 0.9567], ["O", 0.7574, 0.4488, 0.9547], ["O", 0.8107, 0.3076, 0.592], ["Ta", 0.7874, 0.6722, 0.6839], ["O", 0.2846, 0.5384, 0.5447], ["O", 0.8298, 0.8327, 0.7061], ["La", 0.7762, 0.2409, 0.9246], ["O", 0.1768, 0.4443, 0.9452], ["O", 0.927, 0.9837, 0.6233], ["O", 0.9305, 0.1193, 0.551], ["La", 0.7176, 0.9469, 0.6542], ["O", 0.0576, 0.8266, 0.563], ["O", 0.2062, 0.9372, 0.9498], ["O", 0.3953, 0.617, 0.6291], ["O", 0.7788, 0.3045, 0.4825], ["Ta", 0.5393, 0.7125, 0.8341], ["La", 0.2763, 0.7483, 0.9264], ["La", 0.7785, 0.498, 0.5225], ["O", 0.5612, 0.2259, 0.5511], ["O", 0.3773, 0.3688, 0.7898], ["La", 0.9558, 0.4509, 0.6253], ["O", 0.9569, 0.7639, 0.8634], ["O", 0.1739, 0.1299, 0.8618], ["O", 0.1393, 0.151, 0.974], ["La", 0.7274, 0.1387, 0.5241], ["O", 0.2649, 0.6227, 0.8635], ["O", 0.134, 0.1304, 0.6807], ["Ta", 0.4792, 0.1678, 0.6936], ["O", 0.5591, 0.4892, 0.4843], ["O", 0.7238, 0.5182, 0.6598], ["O", 0.3757, 0.5748, 0.9471], ["O", 0.1332, 0.1193, 0.4574], ["O", 0.2171, 0.8215, 0.491], ["O", 0.6745, 0.392, 0.7933], ["O", 0.9692, 0.4974, 0.4859], ["La", 0.5929, 0.6761, 0.6114], ["La", 0.0468, 0.247, 0.8091], ["O", 0.9645, 0.3646, 0.6973], ["O", 0.9569, 0.304, 0.9599], ["Ta", 0.2779, 0.5221, 0.6019], ["La", 0.0219, 0.5347, 0.741], ["La", 0.5362, 0.2668, 0.8311], ["O", 0.0785, 0.7051, 0.9546], ["O", 0.9065, 0.3886, 0.8788], ["La", 0.4358, 0.3823, 0.5272], ["O", 0.3775, 0.3527, 0.9739], ["O", 0.6183, 0.6729, 0.8831], ["La", 0.5666, 0.9726, 0.9098], ["O", 0.4281, 0.0832, 0.8155], ["O", 0.6734, 0.3736, 0.8736], ["Ta", 0.2968, 0.0235, 0.8487], ["O", 0.5721, 0.2624, 0.9477], ["O", 0.7434, 0.8792, 0.8742], ["O", 0.1826, 0.378, 0.8518], ["O", 0.7883, 0.7553, 0.6294], ["La", 0.3343, 0.6909, 0.6958], ["O", 0.8437, 0.1452, 0.6728], ["O", 0.9559, 0.9681, 0.4786], ["O", 0.5586, 0.8806, 0.6063], ["La", 0.0253, 0.7952, 0.6334], ["La", 0.2383, 0.2228, 0.6259], ["Ta", 0.7992, 0.0643, 0.8377], ["La", 0.1046, 0.9913, 0.5316], ["La", 0.4673, 0.0325, 0.5719], ["O", 0.4492, 0.8477, 0.8445], ["La", 0.6226, 0.4839, 0.7314], ["O", 0.2078, 0.5227, 0.7021], ["O", 0.1833, 0.8329, 0.6787], ["O", 0.2218, 0.881, 0.8707], ["Ta", 0.8869, 0.139, 0.6066], ["O", 0.0002, 0.1334, 0.7477], ["O", 0.0139, 0.2337, 0.6276], ["La", 0.0873, 0.6464, 0.5327], ["O", 0.8895, 0.0926, 0.8921], ["O", 0.3506, 0.8149, 0.7527], ["O", 0.1602, 0.4059, 0.6143], ["O", 0.4286, 0.5215, 0.7256], ["La", 0.2589, 0.2693, 0.9119], ["O", 0.4612, 0.578, 0.8199], ["O", 0.9384, 0.9787, 0.8238], ["O", 0.386, 0.0847, 0.8966], ["La", 0.0214, 0.9491, 0.8968], ["O", 0.758, 0.6831, 0.4899], ["O", 0.831, 0.2201, 0.8214], ["Ta", 0.8051, 0.7219, 0.8795]]}, "structure_after_r2scan": {"lattice_angstrom": [[11.361, 0.0, 0.0], [0.0, 11.361, 0.0], [0.0, 0.0, 32.33]], "sites_fractional": [["Ge", 0.0099, 0.023, 0.4356], ["Ge", 0.2285, 0.226, 0.4428], ["Ge", 0.0108, 0.5203, 0.4381], ["Ge", 0.2134, 0.7539, 0.4447], ["Ge", 0.528, 0.0191, 0.447], ["Ge", 0.7317, 0.256, 0.4341], ["Ge", 0.5459, 0.5478, 0.4358], ["Ge", 0.7108, 0.6968, 0.4405], ["Ge", 0.1264, 0.3738, 0.3973], ["Ge", 0.3754, 0.12, 0.3992], ["Ge", 0.1198, 0.8815, 0.3927], ["Ge", 0.3709, 0.638, 0.4021], ["Ge", 0.6161, 0.3879, 0.3909], ["Ge", 0.8746, 0.138, 0.3935], ["Ge", 0.6295, 0.8711, 0.4005], ["Ge", 0.8704, 0.6277, 0.3935], ["Ge", 0.0034, 0.2559, 0.351], ["Ge", 0.254, 0.0002, 0.3519], ["Ge", 0.9982, 0.751, 0.3513], ["Ge", 0.254, 0.504, 0.3553], ["Ge", 0.4955, 0.2471, 0.3528], ["Ge", 0.7503, 0.9993, 0.3541], ["Ge", 0.4983, 0.754, 0.3542], ["Ge", 0.7531, 0.5002, 0.3494], ["Ge", 0.125, 0.125, 0.3075], ["Ge", 0.375, 0.375, 0.3075], ["Ge", 0.125, 0.625, 0.3075], ["Ge", 0.375, 0.875, 0.3075], ["Ge", 0.625, 0.125, 0.3075], ["Ge", 0.875, 0.375, 0.3075], ["Ge", 0.625, 0.625, 0.3075], ["Ge", 0.875, 0.875, 0.3075], ["Ge", 0.0, 0.0, 0.2635], ["Ge", 0.25, 0.25, 0.2635], ["Ge", 0.0, 0.5, 0.2635], ["Ge", 0.25, 0.75, 0.2635], ["Ge", 0.5, 0.0, 0.2635], ["Ge", 0.75, 0.25, 0.2635], ["Ge", 0.5, 0.5, 0.2635], ["Ge", 0.75, 0.75, 0.2635], ["Ge", 0.125, 0.375, 0.2196], ["Ge", 0.375, 0.125, 0.2196], ["Ge", 0.125, 0.875, 0.2196], ["Ge", 0.375, 0.625, 0.2196], ["Ge", 0.625, 0.375, 0.2196], ["Ge", 0.875, 0.125, 0.2196], ["Ge", 0.625, 0.875, 0.2196], ["Ge", 0.875, 0.625, 0.2196], ["Ge", 0.0, 0.25, 0.1757], ["Ge", 0.25, 0.0, 0.1757], ["Ge", 0.0, 0.75, 0.1757], ["Ge", 0.25, 0.5, 0.1757], ["Ge", 0.5, 0.25, 0.1757], ["Ge", 0.75, 0.0, 0.1757], ["Ge", 0.5, 0.75, 0.1757], ["Ge", 0.75, 0.5, 0.1757], ["Ge", 0.125, 0.125, 0.1318], ["Ge", 0.375, 0.375, 0.1318], ["Ge", 0.125, 0.625, 0.1318], ["Ge", 0.375, 0.875, 0.1318], ["Ge", 0.625, 0.125, 0.1318], ["Ge", 0.875, 0.375, 0.1318], ["Ge", 0.625, 0.625, 0.1318], ["Ge", 0.875, 0.875, 0.1318], ["Ge", 0.9955, 0.0033, 0.0898], ["Ge", 0.2532, 0.2481, 0.0872], ["Ge", 0.0028, 0.4984, 0.086], ["Ge", 0.2483, 0.7511, 0.0876], ["Ge", 0.5056, 0.9947, 0.0863], ["Ge", 0.7497, 0.2488, 0.087], ["Ge", 0.4939, 0.5038, 0.0887], ["Ge", 0.7561, 0.7435, 0.0883], ["Ge", 0.1395, 0.3832, 0.0429], ["Ge", 0.3758, 0.1165, 0.0421], ["Ge", 0.1157, 0.8777, 0.0469], ["Ge", 0.3664, 0.6223, 0.0424], ["Ge", 0.6175, 0.3757, 0.0466], ["Ge", 0.8786, 0.1247, 0.0427], ["Ge", 0.6353, 0.8644, 0.0439], ["Ge", 0.8765, 0.623, 0.04], ["Ge", 0.022, 0.2436, 0.0025], ["Ge", 0.2185, 0.0155, 0.0019], ["Ge", 0.9908, 0.7684, 0.9978], ["Ge", 0.2781, 0.4813, 0.9872], ["Ge", 0.4888, 0.2582, 0.0002], ["Ge", 0.7793, 0.9717, 0.0008], ["Ge", 0.5149, 0.7304, 0.0018], ["Ge", 0.7215, 0.5122, 0.001], ["La", 0.5272, 0.4655, 0.9238], ["La", 0.6039, 0.3188, 0.6185], ["O", 0.5818, 0.6699, 0.6885], ["O", 0.6954, 0.0811, 0.5995], ["O", 0.469, 0.8098, 0.9581], ["O", 0.6385, 0.1333, 0.4484], ["O", 0.7735, 0.5939, 0.742], ["O", 0.0037, 0.7204, 0.7698], ["O", 0.6298, 0.0961, 0.8724], ["O", 0.3621, 0.3676, 0.6013], ["La", 0.4804, 0.9274, 0.7679], ["La", 0.9928, 0.4853, 0.917], ["O", 0.1843, 0.9638, 0.8017], ["Ta", 0.26, 0.4707, 0.8436], ["O", 0.5243, 0.9958, 0.5002], ["O", 0.5591, 0.2807, 0.6954], ["Ta", 0.2683, 0.394, 0.7442], ["O", 0.9248, 0.608, 0.6745], ["O", 0.9052, 0.5481, 0.5682], ["O", 0.3225, 0.277, 0.7067], ["O", 0.3706, 0.3701, 0.882], ["La", 0.8136, 0.792, 0.7792], ["O", 0.7649, 0.5644, 0.8423], ["O", 0.4282, 0.1328, 0.6395], ["O", 0.6774, 0.9707, 0.7965], ["O", 0.8948, 0.4005, 0.7949], ["O", 0.5871, 0.7416, 0.7988], ["Ta", 0.7658, 0.3981, 0.832], ["O", 0.3485, 0.0521, 0.7279], ["O", 0.8961, 0.884, 0.9755], ["O", 0.119, 0.6286, 0.4533], ["La", 0.1612, 0.9666, 0.7293], ["O", 0.5661, 0.0298, 0.7071], ["O", 0.5928, 0.4829, 0.5732], ["O", 0.8373, 0.6371, 0.9325], ["O", 0.2466, 0.0645, 0.5751], ["O", 0.6051, 0.6096, 0.983], ["La", 0.1567, 0.7426, 0.8127], ["O", 0.121, 0.3281, 0.7624], ["O", 0.1967, 0.5368, 0.7935], ["O", 0.2966, 0.2834, 0.4852], ["Ta", 0.9609, 0.1861, 0.6959], ["O", 0.124, 0.6183, 0.6082], ["O", 0.7012, 0.0349, 0.9603], ["O", 0.7317, 0.427, 0.9563], ["O", 0.7913, 0.2936, 0.5919], ["Ta", 0.7596, 0.6537, 0.685], ["O", 0.2633, 0.5271, 0.5479], ["O", 0.7895, 0.8144, 0.7089], ["La", 0.7624, 0.2312, 0.9253], ["O", 0.1653, 0.4366, 0.9519], ["O", 0.9032, 0.9685, 0.6255], ["O", 0.9075, 0.0997, 0.5519], ["La", 0.6944, 0.9366, 0.6553], ["O", 0.0419, 0.8147, 0.565], ["O", 0.2444, 0.9393, 0.9569], ["O", 0.3665, 0.6017, 0.6344], ["O", 0.7627, 0.3001, 0.4849], ["Ta", 0.5071, 0.7048, 0.8463], ["La", 0.2693, 0.7506, 0.928], ["La", 0.7601, 0.4905, 0.5247], ["O", 0.5399, 0.2179, 0.5528], ["O", 0.3363, 0.3556, 0.8007], ["La", 0.931, 0.4363, 0.6273], ["O", 0.9363, 0.7266, 0.8615], ["O", 0.1496, 0.1281, 0.8625], ["O", 0.1341, 0.1419, 0.9816], ["La", 0.7061, 0.132, 0.5251], ["O", 0.2022, 0.6077, 0.873], ["O", 0.1133, 0.1159, 0.6831], ["Ta", 0.4539, 0.1501, 0.6957], ["O", 0.5479, 0.4897, 0.4856], ["O", 0.7089, 0.495, 0.6607], ["O", 0.3604, 0.5738, 0.9518], ["O", 0.1246, 0.115, 0.4595], ["O", 0.2096, 0.8168, 0.4933], ["O", 0.6326, 0.3726, 0.7956], ["O", 0.9544, 0.4925, 0.4863], ["La", 0.5611, 0.6631, 0.6137], ["La", 0.0116, 0.2282, 0.8115], ["O", 0.9421, 0.348, 0.6995], ["O", 0.959, 0.2959, 0.9566], ["Ta", 0.2541, 0.5075, 0.6053], ["La", 0.9923, 0.5166, 0.7434], ["La", 0.4925, 0.2469, 0.8367], ["O", 0.0731, 0.7157, 0.9559], ["O", 0.8767, 0.3598, 0.8772], ["La", 0.4226, 0.383, 0.5303], ["O", 0.3743, 0.3532, 0.9785], ["O", 0.6026, 0.6553, 0.8904], ["La", 0.5315, 0.9844, 0.9198], ["O", 0.4, 0.059, 0.8168], ["O", 0.6407, 0.3519, 0.8764], ["Ta", 0.2636, 0.0131, 0.8507], ["O", 0.5494, 0.2271, 0.9515], ["O", 0.7416, 0.8552, 0.8825], ["O", 0.1353, 0.3753, 0.8648], ["O", 0.752, 0.7396, 0.632], ["La", 0.3115, 0.6712, 0.703], ["O", 0.8176, 0.1329, 0.6731], ["O", 0.9494, 0.9549, 0.4776], ["O", 0.5296, 0.8688, 0.6094], ["La", 0.0066, 0.7789, 0.6357], ["La", 0.2158, 0.2081, 0.6278], ["Ta", 0.7654, 0.0469, 0.8383], ["La", 0.0874, 0.9798, 0.5336], ["La", 0.4461, 0.0202, 0.5734], ["O", 0.4188, 0.835, 0.8643], ["La", 0.598, 0.4642, 0.7307], ["O", 0.1849, 0.5064, 0.7099], ["O", 0.1583, 0.8126, 0.6829], ["O", 0.1821, 0.8789, 0.876], ["Ta", 0.8645, 0.1235, 0.6074], ["O", 0.9726, 0.1177, 0.7485], ["O", 0.9914, 0.2171, 0.6293], ["La", 0.0696, 0.6349, 0.5353], ["O", 0.8675, 0.0824, 0.8902], ["O", 0.3165, 0.796, 0.76], ["O", 0.1393, 0.3937, 0.6218], ["O", 0.4027, 0.5038, 0.7371], ["La", 0.2314, 0.2489, 0.9177], ["O", 0.4145, 0.5741, 0.8407], ["O", 0.9034, 0.954, 0.8248], ["O", 0.3614, 0.094, 0.8953], ["La", 0.9715, 0.9175, 0.8946], ["O", 0.7497, 0.6804, 0.4915], ["O", 0.7924, 0.2005, 0.8199], ["Ta", 0.7851, 0.6928, 0.8834]]}, "definitions": "The barrier for holes is the channel's valence edge less the insulator's, and that for electrons is the insulator's conduction edge less the channel's. By our own rule, the glass's valence edge passes over one filled level for every 20 anions, which in oxides usually puts it 0.2 to 0.7 eV under the highest, and with nitrogen can put it further. Its conduction edge passes over up to as many empty levels that are spread over fewer than ten atoms.", "run_times": ["r²SCAN and HSE06 on the channel's crystal in our DFT code (8 atoms): 44 s on 16 vCPUs (Intel Xeon).", "melt, quench and vibrations of the glass with PET-MAD, 6 runs (95 atoms): 2,157 to 3,503 s each on 4 vCPUs (AMD EPYC).", "r²SCAN relaxation of the glass in our DFT code, 6 runs (95 atoms): 153 to 1,189 s each on 16 vCPUs (AMD EPYC, Intel Xeon).", "levels of the glass in our DFT code, once with HSE06 and twice with dielectric-dependent PBE0, 6 runs (95 atoms): 379 to 467 s each on 16 vCPUs (AMD EPYC, Intel Xeon).", "melt and quench of the insulator on the channel with PET-MAD, 10 runs (216 atoms): 802 to 1,340 s each on 16 vCPUs (AMD EPYC).", "r²SCAN relaxation of the stack in our DFT code, 10 runs (216 atoms): 286 to 861 s each on 16 vCPUs (AMD EPYC, Intel Xeon)."]}